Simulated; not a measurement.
{"formula": "AsI3", "space_group": "R-3", "property": "a U for most anions' p and metals' d shells, and the gap", "method": {"name": "ACBN0, starting from the crystal as relaxed in r²SCAN+rVV10", "program": "Octopus 16.4; Quantum ESPRESSO 7.5", "run_in": "PBEsol+U by ACBN0", "as_run": ["Octopus calculated a U, less its J, for each shell below, from its own orbitals and occupations by ACBN0, self-consistently in PBEsol, without spin or spin–orbit coupling and with no atom moved."], "by_quantity": ["band gap: PBEsol with ACBN0's U's"], "in_general": "ACBN0 gives most anions' p shells and most metals' filled or filling d shells a U, from their Hartree–Fock energy, self-consistently in PBEsol without spin–orbit coupling. Its orbitals aren't orthogonalised, which can change gaps by 1 eV. A magnet starts from its ground state's order, and its orbitals' states aren't searched. On 67 crystals, four magnetic, our tests missed measured gaps by 0.5 eV on average, and by up to 2.4. Octopus calculates the U's and the bands, and Quantum ESPRESSO checks the gap with the same U's. Our own scripts read the gaps from them."}, "notes": ["Octopus calculated a U, less its J, for each shell below, from its own orbitals and occupations by ACBN0, self-consistently in PBEsol, without spin or spin–orbit coupling and with no atom moved.", "The band edges were sought on the k-mesh, and at the ground state's own edges and nearest valleys."], "structure": {"cell": {"a": 7.156, "c": 20.419}, "sites": [["As", "6c", 0, 0, 0.1824], ["I", "18f", 0.0055, 0.3251, 0.7495]], "relaxed_in": "r²SCAN+rVV10", "starting_structure": "a measured one from the Crystallography Open Database"}, "values": {"band_gap_by_ACBN0_in_eV": 2.64, "mean_U_of_the_most_electronegative_anion's_p_shell_by_ACBN0_in_eV": 4.1}, "notes_on_the_results": {"notes": ["Hubbard U: As 4p 0.68 and I 5p 4.06 eV. No other shell gets one. A state counts towards a U by its share on that shell, so the U is smaller, often by half, where the shell's band mixes with another.", "Band gap: those U's give 2.64 eV (Quantum ESPRESSO, which checks it, gives 2.66 eV). It is indirect, and the least direct one is 2.73 eV. In plain PBEsol, on the same structure, the gap is 2.06 eV."]}, "run_times": {"this_calculation": ["Octopus, PBEsol ACBN0 self-consistent DFT+U ground state with a second run without U (8 atoms, 2×2×2 k-mesh, 42×48×42 real-space grid): 11 min on 16 vCPUs (Intel Xeon)."]}}